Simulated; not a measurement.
{"formula": "C5H5AgN2O4", "space_group": "C2/c", "property": "spin–orbit splittings at the band edges", "method": {"name": "r²SCAN with spin–orbit coupling", "program": "dft", "known_error": "In our tests on 11 semiconductors with no atom heavier than tellurium, r²SCAN's split-off energies were typically 5% under the measured ones (in Carrier and Wei, arXiv:cond-mat/0403409), while its gaps are usually too narrow, and its spin splittings have had only one test against measurement (Sakano et al., arXiv:1205.3005)."}, "notes": ["The bands, and so the gap, were made self-consistent with spin–orbit coupling, with no atom moved.", "The crystal has an inversion, which with time reversal keeps every level twofold, so no band's spins are split.", "Coordinates of k are in the reciprocal axes of the conventional cell.", "The remaining notes are on the crystal's structure and ground state.", "r²SCAN+rVV10 puts Cu's and Ag's filled d levels too high, so such a compound's gap is typically 0.6 to 1.1 eV too narrow, and can close."], "caution": "The crystal's structure or ground state is in some doubt; see the notes after the results.", "values": {"r²SCAN_gap_without_the_coupling_eV": 2.87, "r²SCAN_gap_with_the_coupling_eV": 2.85, "valence_top_at": "zone-boundary point k = (0.5, 0.5, 0)", "conduction_bottom_at": "zone-boundary point k = (0.5, 0.5, 0)", "valence_spin_splitting_meV": 0, "valence_spin_splitting_coefficient_α_eV_Å": 0, "conduction_spin_splitting_meV": 0, "conduction_spin_splitting_coefficient_α_eV_Å": 0}, "structure": {"cell": {"a": 18.781, "b": 3.485, "c": 21.28, "beta": 103.65}, "sites": [["Ag", "8f", 0.0599, 0.1289, 0.0507], ["C", "8f", 0.061, 0.6005, 0.8514], ["C", "8f", 0.086, 0.4786, 0.9166], ["C", "8f", 0.1043, 0.5549, 0.8088], ["C", "8f", 0.1574, 0.3156, 0.9341], ["C", "8f", 0.1982, 0.2766, 0.8892], ["O", "8f", 0.0461, 0.5131, 0.9577], ["O", "8f", 0.1006, 0.1036, 0.6792], ["O", "8f", 0.1509, 0.275, 0.6013], ["O", "8f", 0.2019, 0.4324, 0.7006], ["N", "8f", 0.1512, 0.2691, 0.6616], ["N", "8f", 0.1714, 0.3942, 0.8278], ["H", "8f", 0.0074, 0.2677, 0.3364], ["H", "8f", 0.0889, 0.3568, 0.2587], ["H", "8f", 0.1784, 0.2148, 0.9832], ["H", "8f", 0.201, 0.3579, 0.7936], ["H", "8f", 0.2521, 0.1463, 0.8991]], "relaxed_in": "r²SCAN+rVV10", "starting_structure": "a measured one from the Crystallography Open Database"}, "ground_state": {"method": "r²SCAN+rVV10", "program": "dft", "energy_above_hull_meV_per_atom": 442, "magnetic_order": "none"}, "notes_on_the_results": {"notes": ["Without the coupling, neither edge is a threefold level that lies clear of the other bands, so no split-off energy is given.", "The remaining notes are on the crystal's structure and ground state.", "The crystal's relaxation moved far from the starting structure.", "Its volume ends 7% smaller than in the measured structure from which it began. The calculation leaves out thermal and zero-point expansion."]}, "run_times": {"this_property": ["r²SCAN single point, 2 runs (68 atoms): 9 s (20 k-points) and 40 s (90 k-points) on 16 vCPUs (AMD EPYC).", "r²SCAN single point with band energies, 3 runs (68 atoms, 20 k-points): from 23 s (bands at 30 k-points) to 34 s (bands at 52 k-points) on 16 vCPUs (AMD EPYC), summing to 90 s.", "r²SCAN+SOC single point with band energies (68 atoms, 20 k-points, with a search for the band edges over many further k-points): 53 s on 16 vCPUs (AMD EPYC).", "Together these used 51 vCPU-minutes."]}}